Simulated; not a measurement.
{"formula": "Mg13Ir3", "space_group": "R-3c", "property": "electric field gradients and quadrupole couplings", "method": {"name": "r²SCAN", "program": "dft", "known_error": "These runs use's own PAW data, which differ from the ground state's."}, "notes": ["The gradients are for atoms at rest. Vzz is the tensor's principal value of largest size. A coupling is the size of eQVzz/h, for the isotope's tabulated quadrupole moment Q (Stone, IAEA, INDC(NDS)-0833, 2021). A site's number counts its element's sites in the structure's order.", "Spin–orbit coupling is left out, which can move the gradients at and beside Ir. In our tests it moved some heavy elements' by next to nothing, and Bi's in Bi₂Se₃ by over half."], "caution": "Some of these results are doubtful; see the notes after them.", "values": {"sites": {"Mg1": {"Vzz_1e21_V_per_m2": 3.39, "asymmetry": 0.0, "isotope": "25Mg", "quadrupole_coupling_size_MHz": 16.3, "highest_NQR_line_MHz": 4.9}, "Mg2": {"Vzz_1e21_V_per_m2": -3.91, "asymmetry": 0.35, "isotope": "25Mg", "quadrupole_coupling_size_MHz": 18.8, "highest_NQR_line_MHz": 5.51}, "Mg3": {"Vzz_1e21_V_per_m2": -3.23, "asymmetry": 0.1, "isotope": "25Mg", "quadrupole_coupling_size_MHz": 15.6, "highest_NQR_line_MHz": 4.66}, "Mg4": {"Vzz_1e21_V_per_m2": -2.67, "asymmetry": 0.49, "isotope": "25Mg", "quadrupole_coupling_size_MHz": 12.9, "highest_NQR_line_MHz": 3.7}, "Ir": {"Vzz_1e21_V_per_m2": -2.91, "asymmetry": 0.35, "Vzz_axis": "at 49° to its shortest bond (to Mg)", "isotope": "191Ir", "quadrupole_coupling_size_MHz": 57.4, "highest_NQR_line_MHz": 29.3}}}, "structure": {"cell": {"a": 15.983, "c": 8.436}, "sites": [["Mg", "6a", 0, 0, 0.25], ["Mg", "18d", 0.5, 0, 0], ["Mg", "18e", 0.3686, 0, 0.25], ["Mg", "36f", 0.0318, 0.1757, 0.0789], ["Ir", "18e", 0.8279, 0, 0.25]], "relaxed_in": "r²SCAN", "starting_structure": "a measured one from the Crystallography Open Database"}, "ground_state": {"method": "r²SCAN", "program": "dft", "energy_above_hull_meV_per_atom": 17, "magnetic_order": "none"}, "notes_on_the_results": {"notes": ["At Ir, a coarser mesh of k-points changes the gradient by 20%.", "By Löwdin's projections in the DFT code, Ir's d orbitals hold 8.84 electrons, and dxy + dx²−y² − (dxz + dyz)/2 − dz² is 0.00, with z along the axis of Vzz. These counts move charge from anions to cations, so they compare only between sites with like neighbours, and to about 0.03 electron. A positive imbalance makes Vzz more positive, but uneven p orbitals, which aren't counted, often outweigh it.", "The gradient at Ir is less sure than the known error says.", "At Mg1, Mg2, Mg3 and Mg4, a coarser mesh of k-points may change the gradient by up to a quarter, or by 0.04 × 10²¹ V/m² where it is small."]}, "run_times": {"this_property": ["r²SCAN single point with electric field gradients (32 atoms, 175 k-points): 4.5 min on 4 vCPUs (Intel Xeon).", "r²SCAN single point with electric field gradients on a coarser k-mesh as a check (32 atoms, 5×5×5 k-mesh): 51 s on 4 vCPUs (Intel Xeon).", "r²SCAN single point (32 atoms, 175 k-points): 34 s on 16 vCPUs (AMD EPYC).", "Together these used 30 vCPU-minutes."]}}